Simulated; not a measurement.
{"formula": "VCo4Pt", "space_group": "P6/mmm", "property": "optical response and colour of a metal", "method": {"name": "r²SCAN", "program": "dft", "known_error": "In our tests on 21 metals, its reflectance near 633 nm missed the measured one by 4 percentage points in the median, but by 19 to 28 in copper, TiN and AuAl₂, and in an earlier test by 38 in VN."}, "notes": ["The spectrum is that of independent particles, without local fields or spin–orbit coupling. The free electrons' damping isn't calculated, but taken as 0.1 eV. The transitions between bands are smeared by 0.1 eV, and their lifetimes, which would smooth peaks and dips, are left out.", "A reflectance is a flat surface's at normal incidence, and the colour is that of its mirror reflection in daylight. They and ε are means over polarisations. The film is free-standing and has that mean ε, and the sunlight is AM1.5G. The sphere is far smaller than the wavelength, and a value for a range is a mean over photon energy.", "These are the figures of the magnetic order that is given, and can change much with that order. The plasma energy and colour can be far off if the moments are false.", "The lowest plasmon is taken as the first energy at which ε₁ rises through zero with an ε₂ under 2, or under 5 if that zero is sharp. The strongest peak of energy loss can lie far higher. Over 8 eV ε₁ often grazes zero, so the plasmon can be many eV wide, and another zero could have counted. Its energy hasn't been tested against measurement.", "The remaining notes are on the crystal's structure and ground state.", "r²SCAN puts the magnetic metals Cr, Fe and Co too low in energy beside many of their compounds, so one that has been made can seem unstable, most of all where that element is among its competing phases.", "r²SCAN can give a metal moments that are too large, or that the real one lacks, and can choose the wrong order."], "values": {"unscreened_plasma_energy_of_free_electrons_eV": 5.06, "least_unscreened_plasma_energy_over_polarisations_eV": 4.3, "polarisation_of_plasmon_and_onset": "across c", "lowest_plasmon_eV": 13.84, "interband_onset_eV": null, "reflectance_percent": {"450 nm": 63, "550 nm": 61, "633 nm": 61, "650 nm": 61}, "permittivity_at_633_nm": {"ε1": -0.36, "ε2": 30}, "interband_ε2": {"0.5 eV": 74, "0.75 eV": 46, "1 eV": 36, "1.25 eV": 32, "1.5 eV": 36, "2 eV": 30, "3 eV": 19, "5 eV": 5.5}, "plasmonic_quality_−ε1/ε2_at_633_nm": 0.01, "colour_CIELAB": {"L*": 83, "a*": 0, "b*": -2, "C*": 2}, "sunlight_absorbed_by_an_opaque_piece_percent": 36, "daylight_through_a_10_nm_film_percent": 14, "width_of_hyperbolic_range_eV": 0.0, "absorption_of_a_small_sphere_in_water_um2_per_um3": {"400 to 700 nm": 9.7, "700 to 1350 nm": 3.8}, "mean_interband_ε2_from_800_to_2500_nm": 42}, "structure": {"cell": {"a": 4.062, "c": 5.068}, "sites": [["V", "1a", 0, 0, 0], ["Co", "4h", "1/3", "2/3", 0.2442], ["Pt", "1b", 0, 0, 0.5]], "relaxed_in": "r²SCAN", "starting_structure": "a calculated one from the Alexandria database"}, "ground_state": {"method": "r²SCAN", "program": "dft", "energy_above_hull_meV_per_atom": 132, "magnetic_order": "ferrimagnetic"}, "notes_on_the_results": {"notes": ["The free electrons' plasma energy is 5.06 eV (5.4 across c and 4.3 along c). The plasmon is given for light polarised across c, where the crystal conducts best. That polarisation's ε₁ first rises through zero at 1.39 eV, but with an ε₂ of 32 that is too damped to count as a plasmon. The lowest zero that is sharp, or has little loss, is the plasmon at 13.84 eV.", "For light polarised across c, the ε₂ of the transitions between bands is already over 1 at 0.3 eV, the lowest energy that is looked at, so no onset is given. A clear window, in which it stays under 1 just above the plasmon, is looked for only where the plasmon lies under 5 eV.", "At 633 nm, by axis, ε is −4.4 + 30i across c and 7.8 + 29i along c. Depending on the polarisation, it reflects 63% across c and 56% along c, a contrast of 6 points by the unrounded values.", "The absorption of a small sphere of it in water has no strong, clear peak between 0.5 and 5 eV, but rises to 93 μm² per μm³ by 5 eV. The sphere's plasmon needs ε₁ near −3.5 and a small ε₂.", "From 1.63 eV to 2.64 eV, ε₁ is negative for one polarisation and positive for another, and that is the widest of several such stretches. But to count as hyperbolic it has to be larger in size than ε₂ in both, and no such range is 0.05 eV wide. Within that stretch it comes nearest at 1.84 eV, where ε is −6.9 + 33i across c and 6.5 + 29i along c."]}, "run_times": {"this_property": ["r²SCAN single point with independent-particle optics (6 atoms, 1,440 k-points, 108 bands, k·p interpolation between the k-points, spin-polarised): 3.8 min on 4 vCPUs (Intel Xeon)."]}}